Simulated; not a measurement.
{"formula": "MoO2F2", "space_group": "Cmcm", "property": "spin–orbit splittings at the band edges", "method": {"name": "r²SCAN with spin–orbit coupling", "program": "dft", "known_error": "In our tests on 11 semiconductors with no atom heavier than tellurium, r²SCAN's split-off energies were typically 5% under the measured ones (in Carrier and Wei, arXiv:cond-mat/0403409), while its gaps are usually too narrow, and its spin splittings have had only one test against measurement (Sakano et al., arXiv:1205.3005)."}, "notes": ["The bands, and so the gap, were made self-consistent with spin–orbit coupling, with no atom moved.", "The crystal has an inversion, which with time reversal keeps every level twofold, so no band's spins are split.", "Coordinates of k are in the reciprocal axes of the conventional cell.", "The remaining notes are on the crystal's structure and ground state.", "In a wide-gap oxide of Ti, V, Nb, Ta, Mo or W, the gap in r²SCAN+rVV10 is typically 0 to 15% below the measured edge of absorption, by our tests."], "structure": {"cell": {"a": 5.517, "b": 5.593, "c": 8.182}, "sites": [["Mo", "4c", 0, 0.1663, 0.25], ["O", "8g", 0.2439, 0.9768, 0.25], ["F", "8f", 0, 0.2543, 0.0318]], "relaxed_in": "r²SCAN+rVV10", "starting_structure": "a calculated one from the Alexandria database"}, "values": {"r²SCAN_gap_without_the_coupling_eV": 3.36, "r²SCAN_gap_with_the_coupling_eV": 3.3, "valence_top_at": "zone-boundary point k = (0, 1, 0)", "conduction_bottom_at": "near k = (0.25, 0, 0.42)", "valence_spin_splitting_meV": 0, "valence_spin_splitting_coefficient_α_eV_Å": 0, "conduction_spin_splitting_meV": 0, "conduction_spin_splitting_coefficient_α_eV_Å": 0}, "ground_state": {"method": "r²SCAN+rVV10", "program": "dft", "energy_above_hull_meV_per_atom": 0, "magnetic_order": "none"}, "notes_on_the_results": {"notes": ["Without the coupling, neither edge is a threefold level that lies clear of the other bands, so no split-off energy is given."]}, "run_times": {"this_property": ["r²SCAN single point, 2 runs (10 atoms): 5 s (64 k-points) and 9 s (300 k-points) on 4 vCPUs (AMD EPYC).", "r²SCAN single point with band energies, 3 runs (10 atoms, 64 k-points): from 5 s (bands at 10 k-points) to 9 s (bands at 103 k-points) on 4 vCPUs (AMD EPYC), summing to 21 s.", "r²SCAN+SOC single point with band energies (10 atoms, 64 k-points, with a search for the band edges over many further k-points): 6 s on 16 vCPUs (AMD EPYC).", "Together these used 3.9 vCPU-minutes."]}}